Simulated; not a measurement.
{"formula": "Ca2LaZn6", "space_group": "P6/mmm", "property": "Bader charges", "method": {"name": "r²SCAN, with Bader's analysis of the density", "program": "our DFT code", "known_error": "In our tests on over 100 crystals, our DFT code's and VASP's mean charges of an element differed by 0.01 e in the median, and by about 0.3 e at most, in perchlorates, where our DFT code's match a calculation with all the electrons."}, "notes": ["A Bader charge is not an oxidation state: in a salt it's usually smaller, and in an alloy it also counts how the atoms share the space.", "Our own script averages the atoms' charges, and gives any maximum of the density on a bond between two like atoms of a non-metal or metalloid to those atoms.", "Electrons between the atoms, as in an electride, count as an atom's unless the density has a maximum there."], "values": {"mean_charges_e": {"Ca": 1.38, "La": 1.38, "Zn": -0.69}, "mean_basin_volumes_Å3": {"Ca": 14.8, "La": 24.0, "Zn": 24.3}}, "structure": {"cell": {"a": 7.712, "c": 3.873}, "sites": [["Ca", "2c", "1/3", "2/3", 0], ["La", "1a", 0, 0, 0], ["Zn", "6k", 0.337, 0, 0.5]], "relaxed_in": "r²SCAN", "starting_structure": "a calculated one from the Alexandria database"}, "ground_state": {"method": "r²SCAN", "program": "our DFT code", "energy_above_hull_meV_per_atom": 28, "magnetic_order": "none"}, "run_times": {"this_property": ["Our DFT code, r²SCAN single point with Bader charges (9 atoms, 637 k-points): 22 s on 4 vCPUs (AMD EPYC)."]}}